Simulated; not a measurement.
{"formula": "TiF4", "space_group": "Pnma", "property": "orbital make-up of the electronic states", "method": {"name": "r²SCAN+rVV10, with Löwdin's projections of the states", "program": "our DFT code", "known_error": "In our tests on 61 crystals, our DFT code and VASP agreed within 0.05 eV on a centre and 1 point on a share nine times in ten, but another choice of orbitals often changes a share by 10 to 60% of itself, and typically moves a centre by 0.1 eV, or by 0.3 for an early metal's d and 0.7 for a metal's p."}, "notes": ["Our DFT code projects the states on free atoms' orbitals, made orthogonal by Löwdin's method, and our own script averages over energy, so counts and shares are approximate.", "A shell's centre is the mean energy of the middle 80% of its filled states, over all its element's atoms, and its marks are the means around their 10% and 90% points. Its count includes its share of the bonds, so a formally empty shell has one too.", "What a shell has below the lowest energy that is counted, as in the 2s bands of N, O and F, is left out, so its count can be short.", "Energies are from the valence-band top, and states are counted down to −12 eV. A shell may have gaps between its marks, so its centre is a mean and needn't be a level. Weight in a distant band can pull a mark far out, and the centre too.", "The shares of the highest filled and the lowest empty state are means over any states that are degenerate with them. Those within 0.3 eV can differ, since a flatter band nearby can outweigh that state.", "The rest of the states lies in shells that aren't named, such as most elements' outer s, or in no orbital, as between the atoms. Most metals' empty p shells aren't projected on, so their neighbours' counts and shares take in part of that weight.", "The remaining notes are on the crystal's structure and ground state.", "A real form can lie above another if it is made at high pressure or temperature. DFT can also misrank two forms, as r²SCAN puts rutile above anatase, and hcp Co above bcc.", "The gap of a halide in r²SCAN+rVV10 is typically 25 to 35% too narrow, by our tests."], "caution": "The crystal's structure or ground state is in some doubt; see the notes after the results.", "structure": {"cell": {"a": 22.131, "b": 3.859, "c": 9.401}, "sites": [["Ti", "4c", 0.0732, 0.25, 0.1434], ["Ti", "4c", 0.0983, 0.25, 0.5522], ["Ti", "4c", 0.2366, 0.25, 0.297], ["F", "4c", 0.0242, 0.25, 0.6169], ["F", "4c", 0.0694, 0.25, 0.3549], ["F", "4c", 0.0895, 0.25, 0.9633], ["F", "4c", 0.1386, 0.25, 0.7114], ["F", "4c", 0.1606, 0.25, 0.1847], ["F", "4c", 0.1769, 0.25, 0.4511], ["F", "4c", 0.2715, 0.25, 0.7992], ["F", "4c", 0.2753, 0.25, 0.1348], ["F", "4c", 0.296, 0.25, 0.4189], ["F", "4c", 0.3997, 0.25, 0.0345], ["F", "4c", 0.4218, 0.25, 0.6605], ["F", "4c", 0.4943, 0.25, 0.365]], "relaxed_in": "r²SCAN+rVV10", "starting_structure": "a calculated one from the Materials Project"}, "values": {"filled_shells": {"Ti 3d": {"electrons_per_atom": 1.7, "centre_eV": -2.59, "lower_mark_eV": -3.9, "upper_mark_eV": -1.1}, "F 2p": {"electrons_per_atom": 5.5, "centre_eV": -1.58, "lower_mark_eV": -3.5, "upper_mark_eV": -0.3}}, "shares_within_0.3_eV_of_the_valence_band_top_percent": {"F 2p": 99}, "shares_within_0.3_eV_of_the_conduction_band_bottom_percent": {"Ti 3d": 87, "F 2p": 12, "the rest": 1}, "shares_of_the_highest_filled_state_percent": {"F 2p": 99}, "shares_of_the_lowest_empty_state_percent": {"Ti 3d": 89, "F 2p": 11, "the rest": 1}}, "ground_state": {"method": "r²SCAN+rVV10", "program": "our DFT code", "energy_above_hull_meV_per_atom": 9, "magnetic_order": "none"}, "notes_on_the_results": {"notes": ["The remaining notes are on the crystal's structure and ground state.", "The crystal lies 9 meV per atom above another structure of this formula, one from our own calculations in space group P-42_1m."]}, "run_times": {"this_property": ["Our DFT code, r²SCAN+rVV10 single point with density of states (60 atoms, 63 k-points, 252-point k-mesh for the density of states): 3.0 min on 16 vCPUs (AMD EPYC)."]}}